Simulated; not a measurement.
{"material": "amorphous Al₆₅Si₂₂B₁₃ oxynitride with 5% N", "family": "silicate glasses and oxynitrides", "design": {"base": "Al", "second": "B", "second_percent": 13, "third": "Si", "third_percent": 22, "fourth": null, "fourth_percent": 0, "nitrogen": 5}, "nominal_atomic_percent": {"Al": 25.28, "B": 5.06, "N": 3.06, "O": 58.05, "Si": 8.56}, "method": "One cell of this glass, which learned potentials quenched from the melt and DFT then relaxed. One cell's values scatter about the glass's. Springs kept the hot anions from pairing. So fast a quench leaves more disorder than a real glass has, and the composition may really crystallise or unmix. VASP then calculated the cells in r²SCAN+rVV10 at one k-point, without spin. A cell counts as relaxed if no force is over 0.15 eV/Å. A learned potential proposes how the ions follow a strain or a field, and directions in which it slides are pinned. That can leave one cell's modulus a fifth too high. The moduli are Voigt's averages, an upper bound. Neighbours are counted within 1.32 times the cation's usual distance to its three nearest anions, and their means are over the cations. The mean bond length averages each kind of bond's median. The formation energy is from the elements' crystals and molecules, whose runs had their own cutoff and k-meshes, with no correction. The electrons' responses are plain r²SCAN's. The spectrum is of independent electrons on a finer mesh, with the empty bands raised by HSE06's shift. Tauc's line is fitted where α is 30,000 to 200,000 per cm, and no gap is given where it ends well below the cells' lowest transitions. The index is at 633 nm, from ε∞ in a finite field, with that spectrum's dispersion.", "check_against_measurements": {"summary": "Against measurements on dense films and bulk glasses of oxides and oxynitrides, this method's mean error, and its root-mean-square error in a change, were: density 1% low and 5% (45 cases); Young's modulus 18% low and 21% (29 cases); index 1% high and 3% (34 cases); dielectric constant κ 3% low and 37% (76 cases); Tauc gap 13% low and 23% (31 cases, and 1 with no value). Over amorphous materials of all sorts, they were 1% high and 2% for 50 bond lengths, and 1% high and 13% for 53 coordination numbers. No formation energy or thermal conductivity was compared.", "properties": {"density": {"bar": "met", "least_change_taken_as_resolved": "12%"}, "Young's modulus": {"bar": "missed, with an error in a change of 21% (23% among films), against a bar of 11% and 64% for predicting no change", "least_change_taken_as_resolved": "26%"}, "refractive index": {"bar": "missed, with an error in a change of 4.1% among films, against a bar of 3.5% and 19% for predicting no change", "least_change_taken_as_resolved": "7%"}, "dielectric constant κ": {"bar": "missed, with an error in a change of 37% (45% among films), against a bar of 15% and 90% for predicting no change", "least_change_taken_as_resolved": "45%"}, "Tauc gap": {"bar": "missed, with an error in a change of 23%, against a bar of 9% and 39% for predicting no change", "least_change_taken_as_resolved": "26%"}, "mean bond length": {"bar": "missed, with an error in a change of 2.7% among films, against a bar of 2% and 22% for predicting no change", "least_change_taken_as_resolved": "4%"}, "mean coordination number": {"bar": "missed, with an error in a change of 13% (15% among films), against a bar of 10% and 69% for predicting no change", "least_change_taken_as_resolved": "17%"}}}, "atoms_in_the_cell": {"Al": 26, "B": 5, "N": 3, "O": 60, "Si": 9}, "density_g_per_cm3": 2.822, "youngs_modulus_gpa": 127.407, "mean_coordination": 4.175, "mean_bond_length_angstrom": 1.728, "formation_energy_ev_per_atom": -2.962, "static_dielectric_constant": 6.756, "refractive_index": 1.629, "tauc_gap_ev": 5.951, "bulk_modulus_gpa": 89.887, "shear_modulus_gpa": 50.408, "electronic_dielectric_constant": 2.615, "hse06_gap_between_levels_at_gamma_ev": 4.854, "failures": [], "structure_from_the_learned_potential": {"cubic_cell_side_angstrom": 10.596, "positions_angstrom": {"Al": [[6.223, 6.625, 3.192], [8.33, 9.08, 6.692], [1.472, 10.31, 9.256], [1.731, 6.564, 5.807], [3.607, 9.198, 10.258], [10.119, 5.657, 10.241], [9.37, 1.546, 6.263], [8.478, 3.965, 7.95], [1.415, 3.745, 4.438], [2.041, 2.041, 7.3], [9.327, 0.181, 0.702], [6.513, 1.997, 4.813], [3.624, 8.805, 7.224], [3.097, 1.776, 0.558], [6.13, 8.061, 8.863], [8.563, 8.688, 3.404], [0.355, 4.624, 7.255], [0.768, 9.507, 6.384], [6.28, 8.89, 1.185], [3.347, 5.514, 2.874], [8.687, 1.067, 3.202], [4.334, 2.896, 3.355], [0.506, 8.206, 0.146], [9.889, 7.201, 7.924], [3.669, 8.456, 2.625], [8.453, 3.045, 0.518]], "B": [[5.707, 4.787, 5.102], [7.195, 6.242, 7.16], [1.067, 0.996, 4.824], [1.699, 5.892, 0.639], [6.293, 3.798, 9.399]], "N": [[5.923, 6.727, 7.628], [4.376, 1.755, 1.868], [9.396, 1.856, 1.584]], "O": [[8.244, 9.243, 4.997], [4.471, 8.714, 1.082], [2.219, 0.129, 4.872], [2.841, 5.855, 1.246], [7.198, 9.28, 8.109], [0.774, 6.468, 7.333], [3.392, 7.059, 6.547], [2.032, 8.501, 9.996], [8.424, 1.824, 4.8], [4.297, 9.723, 3.555], [6.934, 5.53, 2.042], [1.904, 8.56, 2.496], [1.519, 1.971, 1.24], [6.768, 2.874, 1.249], [3.747, 1.775, 7.378], [1.001, 1.078, 8.281], [7.639, 3.281, 9.369], [0.416, 3.651, 3.041], [1.439, 5.17, 10.043], [9.712, 3.13, 7.014], [5.857, 3.616, 4.329], [0.571, 6.598, 0.991], [6.775, 8.001, 10.427], [0.348, 1.147, 3.545], [1.127, 8.201, 5.19], [3.617, 5.405, 8.508], [5.996, 0.893, 8.711], [9.699, 5.132, 8.509], [4.67, 4.352, 2.157], [7.44, 4.915, 7.001], [8.415, 0.498, 7.274], [5.952, 4.721, 10.331], [9.301, 4.493, 0.528], [3.239, 3.17, 10.085], [0.058, 0.399, 5.728], [6.82, 1.228, 3.176], [10.034, 7.74, 3.236], [6.408, 0.032, 0.969], [4.393, 9.864, 6.119], [4.448, 6.912, 3.114], [8.876, 10.073, 2.327], [5.419, 3.398, 8.491], [4.73, 4.786, 6.096], [6.984, 8.156, 2.701], [1.45, 2.284, 5.499], [10.001, 8.872, 7.298], [2.031, 9.43, 7.598], [8.275, 7.147, 7.075], [3.034, 3.999, 3.845], [6.351, 5.924, 4.771], [1.925, 6.385, 3.873], [1.726, 3.716, 7.966], [8.35, 0.556, 9.904], [4.573, 1.517, 4.604], [4.474, 8.738, 8.789], [2.979, 0.26, 10.176], [9.918, 7.365, 9.679], [6.373, 2.058, 6.515], [1.001, 4.894, 5.638], [0.106, 9.933, 0.003]], "Si": [[1.001, 7.748, 3.555], [7.481, 0.249, 8.598], [6.042, 4.446, 1.332], [5.297, 1.974, 7.685], [5.955, 1.327, 1.767], [4.482, 5.939, 7.229], [0.358, 2.248, 2.266], [3.879, 0.033, 4.793], [2.648, 4.32, 9.207]]}}, "structure_relaxed_by_dft": {"cubic_cell_side_angstrom": 10.576, "positions_angstrom": {"Al": [[6.24, 6.567, 3.151], [8.317, 9.117, 6.759], [1.42, 10.284, 9.242], [1.763, 6.569, 5.788], [3.556, 9.174, 10.256], [10.061, 5.57, 10.199], [9.389, 1.555, 6.264], [8.451, 3.999, 7.84], [1.449, 3.727, 4.432], [1.997, 2.03, 7.306], [9.308, 0.175, 0.774], [6.5, 1.977, 4.807], [3.631, 8.822, 7.237], [3.083, 1.77, 0.555], [6.128, 8.08, 8.888], [8.53, 8.665, 3.465], [0.375, 4.648, 7.215], [0.765, 9.476, 6.391], [6.264, 8.84, 1.21], [3.372, 5.469, 2.833], [8.685, 1.062, 3.23], [4.365, 2.87, 3.317], [0.448, 8.147, 0.146], [9.853, 7.167, 7.912], [3.662, 8.417, 2.626], [8.443, 2.776, 0.291]], "B": [[5.696, 4.788, 5.103], [7.154, 6.285, 7.131], [1.087, 0.985, 4.819], [1.654, 5.841, 0.648], [6.248, 3.825, 9.293]], "N": [[5.895, 6.766, 7.626], [4.383, 1.701, 1.844], [9.38, 1.832, 1.632]], "O": [[8.211, 9.269, 5.051], [4.454, 8.723, 1.087], [2.241, 0.119, 4.854], [2.811, 5.799, 1.23], [7.248, 9.349, 8.253], [0.773, 6.488, 7.291], [3.388, 7.095, 6.552], [1.98, 8.474, 9.991], [8.401, 1.799, 4.825], [4.319, 9.643, 3.589], [6.996, 5.471, 2.022], [1.894, 8.549, 2.478], [1.522, 1.984, 1.262], [6.768, 2.798, 1.127], [3.696, 1.731, 7.385], [0.935, 1.096, 8.302], [7.566, 3.283, 9.19], [0.415, 3.663, 3.06], [1.399, 5.146, 10.011], [9.714, 3.169, 6.94], [5.849, 3.603, 4.354], [0.514, 6.532, 1.008], [6.759, 7.915, 10.453], [0.357, 1.151, 3.557], [1.139, 8.201, 5.185], [3.583, 5.434, 8.512], [5.974, 0.964, 8.766], [9.659, 5.173, 8.413], [4.73, 4.318, 2.127], [7.401, 4.963, 6.922], [8.442, 0.557, 7.338], [5.958, 4.72, 10.272], [9.307, 4.246, 0.331], [3.229, 3.167, 10.069], [0.075, 0.389, 5.737], [6.821, 1.251, 3.151], [10.001, 7.709, 3.283], [6.477, 10.567, 0.954], [4.423, 9.872, 6.142], [4.467, 6.866, 3.047], [8.863, 10.03, 2.376], [5.331, 3.443, 8.408], [4.691, 4.819, 6.082], [6.976, 8.123, 2.72], [1.468, 2.275, 5.507], [9.99, 8.87, 7.336], [2.035, 9.452, 7.598], [8.228, 7.203, 7.085], [3.049, 3.962, 3.787], [6.338, 5.921, 4.747], [1.962, 6.393, 3.86], [1.716, 3.708, 7.95], [8.365, 0.886, 9.966], [4.585, 1.497, 4.568], [4.47, 8.754, 8.807], [2.924, 0.251, 10.166], [9.856, 7.301, 9.672], [6.332, 1.994, 6.51], [1.1, 4.889, 5.634], [0.011, 9.87, 10.547]], "Si": [[1.002, 7.737, 3.553], [7.484, 0.379, 8.653], [6.105, 4.395, 1.281], [5.242, 1.976, 7.674], [5.972, 1.304, 1.722], [4.459, 5.961, 7.233], [0.343, 2.261, 2.274], [3.897, 0.019, 4.793], [2.63, 4.316, 9.19]]}}, "run_times": ["melt and quench on the learned potential PET-MAD-S 1.6 (with VASP's single points, to correct its pressure), 6 runs (100 to 103 atoms): 5,760 to 5,986 s each on 4 vCPUs (AMD EPYC).", "r²SCAN+rVV10 relaxation in VASP, 6 runs (100 to 103 atoms): 200 to 579 s each on 16 vCPUs (AMD EPYC, Intel Xeon).", "r²SCAN response to a field in VASP, 4 runs (100 to 103 atoms): 653 to 1,139 s each on 16 vCPUs (AMD EPYC).", "r²SCAN+rVV10 force constants in VASP, 4 runs (100 to 103 atoms): 442 to 637 s each on 16 vCPUs (AMD EPYC).", "r²SCAN+rVV10 elastic constants in VASP, 6 runs (100 to 103 atoms): 553 to 1,034 s each on 16 vCPUs (AMD EPYC, Intel Xeon).", "HSE06 levels in VASP, 4 runs (100 to 103 atoms): 112 to 121 s each on 16 vCPUs (AMD EPYC, Intel Xeon).", "r²SCAN optical spectrum in VASP, 4 runs (100 to 103 atoms): 428 to 472 s each on 16 vCPUs (AMD EPYC, Intel Xeon)."]}